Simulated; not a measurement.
{"series": "AlN with n La on cation sites, in a cell of 48 formula units, as a film at -2% strain", "what_changes": "the number n", "about": "These values are gathered from the members' own records, and the series may have further members that aren't given here. A pair of members is compared in the methods that have both. The methods disagree on it if two put it in opposite orders, each by more than any stated margin, and it's otherwise too close to tell if one is within that margin. Signs are counted likewise. A percentage is null where the mean size is within the margin. Agreement between methods doesn't show that they're right.", "quantities": [{"quantity": "the wurtzite phase's gap, in eV", "methods_and_checks": ["DFT, from structures that the learned potential PET-MAD proposed. Each semilocal functional has its own relaxations, and any other method is a single point on those of r²SCAN+rVV10. A film is a bulk cell, strained from its own composition's stress-free wurtzite phase. The gap counts a defect's level. The nearest checks against measurements follow. The HSE06 gap, against AlScN, AlBN, AlYN and ZnMgO films: 12% off on 13 values (mark 10%); the changes are 39% off; 7 of 8 go the right way. This missed our marks."], "members": [{"member": "n = 0 (Al48N48)", "r²SCAN+rVV10": 5.27, "r²SCAN": 5.27, "PBEsol": 4.45, "LDA": 4.77, "HSE06": 6.02, "G₀W₀@r²SCAN": 6.83}, {"member": "n = 4 (Al44La4N48)", "r²SCAN+rVV10": 3.44, "r²SCAN": 3.46, "PBEsol": 2.8, "LDA": 2.93, "HSE06": 4.29}, {"member": "n = 8 (Al40La8N48)", "r²SCAN+rVV10": 2.82, "r²SCAN": 2.84, "PBEsol": 2.25, "LDA": 2.35, "HSE06": 3.63}, {"member": "n = 16 (Al32La16N48)", "r²SCAN+rVV10": 2.24, "r²SCAN": 2.26, "PBEsol": 1.8, "LDA": 1.84, "HSE06": 3.0}], "agreement": {"margin": 0.03, "all methods": {"on_each_member's_sign": {"agree": 4, "disagree": 0}, "on_each_pair's_order": {"agree": 6, "disagree": 0}}, "r²SCAN against r²SCAN+rVV10": {"on_each_member's_sign": {"agree": 4, "disagree": 0}, "on_each_pair's_order": {"agree": 6, "disagree": 0}, "mean_difference": 0.015, "mean_absolute_difference_as_percent_of_the_mean_size": 0.4, "mean_absolute_difference_in_changes_between_members_as_percent_of_their_mean_size": 0.6}, "PBEsol against r²SCAN+rVV10": {"on_each_member's_sign": {"agree": 4, "disagree": 0}, "on_each_pair's_order": {"agree": 6, "disagree": 0}, "mean_difference": -0.617, "mean_absolute_difference_as_percent_of_the_mean_size": 17.9, "mean_absolute_difference_in_changes_between_members_as_percent_of_their_mean_size": 12.5}, "LDA against r²SCAN+rVV10": {"on_each_member's_sign": {"agree": 4, "disagree": 0}, "on_each_pair's_order": {"agree": 6, "disagree": 0}, "mean_difference": -0.47, "mean_absolute_difference_as_percent_of_the_mean_size": 13.7, "mean_absolute_difference_in_changes_between_members_as_percent_of_their_mean_size": 3.7}, "HSE06 against r²SCAN+rVV10": {"on_each_member's_sign": {"agree": 4, "disagree": 0}, "on_each_pair's_order": {"agree": 6, "disagree": 0}, "mean_difference": 0.792, "mean_absolute_difference_as_percent_of_the_mean_size": 23.0, "mean_absolute_difference_in_changes_between_members_as_percent_of_their_mean_size": 3.6}}}, {"quantity": "the barrier to uniform reversal by the layered hexagonal structure, in meV per formula unit", "methods_and_checks": ["DFT, from structures that the learned potential PET-MAD proposed. Each semilocal functional has its own relaxations, and any other method is a single point on those of r²SCAN+rVV10. A film is a bulk cell, strained from its own composition's stress-free wurtzite phase. A barrier is its top over the starting state, so it leaves out the larger climb from any lower structure on the way. Barriers have no measured values. The nearest checks against measurements follow, for r²SCAN+rVV10. The steepest slope of a uniform reversal's energy against its polarisation, in stress-free cells, against alloy films' coercive fields: 4.0 times as large on 9 values (mark 50%). This missed our marks. In clamped AlScN it's 6 times. Films switch by nuclei and moving walls. That slope's relative changes, against those of coercive fields: the changes are 39% off; 12 of 14 go the right way. This met our marks."], "members": [{"member": "n = 0 (Al48N48)", "r²SCAN+rVV10": 609.6, "r²SCAN": 611.4, "PBEsol": 567.5, "LDA": 583.8, "HSE06": 603.5, "RPA@r²SCAN": 605.1}, {"member": "n = 4 (Al44La4N48)", "r²SCAN+rVV10": 549.4, "r²SCAN": 538.2, "PBEsol": 525.4, "LDA": 542.5, "HSE06": 543.5}, {"member": "n = 8 (Al40La8N48)", "r²SCAN+rVV10": 481.3, "r²SCAN": 469.5, "PBEsol": 460.5, "LDA": 476.1, "HSE06": 475.2}, {"member": "n = 16 (Al32La16N48)", "note": "Its own record lists a doubt. A force of 0.15 eV/Å is left in the top of the route by the layered hexagonal structure. In r²SCAN, the reversed state of the route by the layered hexagonal structure had 1 of its 24 columns turn back. In PBEsol, the reversed state of the route by the layered hexagonal structure had 1 of its 24 columns turn back.", "r²SCAN+rVV10": 322.0, "LDA": 335.9, "HSE06": 299.9}], "agreement": {"margin": 2.0, "all methods": {"on_each_member's_sign": {"agree": 4, "disagree": 0}, "on_each_pair's_order": {"agree": 6, "disagree": 0}}, "LDA against r²SCAN+rVV10": {"on_each_member's_sign": {"agree": 4, "disagree": 0}, "on_each_pair's_order": {"agree": 6, "disagree": 0}, "mean_difference": -6.0, "mean_absolute_difference_as_percent_of_the_mean_size": 2.6, "mean_absolute_difference_in_changes_between_members_as_percent_of_their_mean_size": 13.0}, "HSE06 against r²SCAN+rVV10": {"on_each_member's_sign": {"agree": 4, "disagree": 0}, "on_each_pair's_order": {"agree": 6, "disagree": 0}, "mean_difference": -10.1, "mean_absolute_difference_as_percent_of_the_mean_size": 2.0, "mean_absolute_difference_in_changes_between_members_as_percent_of_their_mean_size": 5.2}, "r²SCAN against r²SCAN+rVV10": {"on_each_member's_sign": {"agree": 3, "disagree": 0}, "on_each_pair's_order": {"agree": 3, "disagree": 0}, "mean_difference": -7.07, "mean_absolute_difference_as_percent_of_the_mean_size": 1.5, "mean_absolute_difference_in_changes_between_members_as_percent_of_their_mean_size": 10.6}, "PBEsol against r²SCAN+rVV10": {"on_each_member's_sign": {"agree": 3, "disagree": 0}, "on_each_pair's_order": {"agree": 3, "disagree": 0}, "mean_difference": -29.0, "mean_absolute_difference_as_percent_of_the_mean_size": 5.3, "mean_absolute_difference_in_changes_between_members_as_percent_of_their_mean_size": 16.6}}}, {"quantity": "the barrier on the lowest free path found, in meV per formula unit", "methods_and_checks": ["DFT, from structures that the learned potential PET-MAD proposed. Each semilocal functional has its own relaxations, and any other method is a single point on those of r²SCAN+rVV10. A film is a bulk cell, strained from its own composition's stress-free wurtzite phase. A barrier is its top over the starting state, so it leaves out the larger climb from any lower structure on the way. On a free path the rows of atoms needn't reverse in step, so its barrier depends on the cell's size. The main method is r²SCAN+rVV10. The other methods have only the saddle that is highest in the main one. Barriers have no measured values. The nearest checks against measurements follow, for r²SCAN+rVV10. The steepest slope of a uniform reversal's energy against its polarisation, in stress-free cells, against alloy films' coercive fields: 4.0 times as large on 9 values (mark 50%). This missed our marks. In clamped AlScN it's 6 times. Films switch by nuclei and moving walls. That slope's relative changes, against those of coercive fields: the changes are 39% off; 12 of 14 go the right way. This met our marks."], "members": [{"member": "n = 0 (Al48N48)", "r²SCAN+rVV10": 106.1, "r²SCAN": 101.7, "PBEsol": 104.1, "LDA": 108.2, "HSE06": 102.7}, {"member": "n = 4 (Al44La4N48)", "r²SCAN+rVV10": 55.6, "r²SCAN": 53.4, "PBEsol": 53.1, "LDA": 55.7, "HSE06": 52.6}, {"member": "n = 8 (Al40La8N48)", "r²SCAN+rVV10": 42.1, "r²SCAN": 38.2, "PBEsol": 44.7, "LDA": 46.7, "HSE06": 39.5}, {"member": "n = 16 (Al32La16N48)", "note": "No value, for a reason that its own record gives."}], "agreement": {"margin": 2.0, "all methods": {"on_each_member's_sign": {"agree": 3, "disagree": 0}, "on_each_pair's_order": {"agree": 3, "disagree": 0}}, "r²SCAN against r²SCAN+rVV10": {"on_each_member's_sign": {"agree": 3, "disagree": 0}, "on_each_pair's_order": {"agree": 3, "disagree": 0}, "mean_difference": -3.5, "mean_absolute_difference_as_percent_of_the_mean_size": 5.2, "mean_absolute_difference_in_changes_between_members_as_percent_of_their_mean_size": 3.4}, "PBEsol against r²SCAN+rVV10": {"on_each_member's_sign": {"agree": 3, "disagree": 0}, "on_each_pair's_order": {"agree": 3, "disagree": 0}, "mean_difference": -0.633, "mean_absolute_difference_as_percent_of_the_mean_size": 3.5, "mean_absolute_difference_in_changes_between_members_as_percent_of_their_mean_size": 8.0}, "LDA against r²SCAN+rVV10": {"on_each_member's_sign": {"agree": 3, "disagree": 0}, "on_each_pair's_order": {"agree": 3, "disagree": 0}, "mean_difference": 2.27, "mean_absolute_difference_as_percent_of_the_mean_size": 3.3, "mean_absolute_difference_in_changes_between_members_as_percent_of_their_mean_size": 7.0}, "HSE06 against r²SCAN+rVV10": {"on_each_member's_sign": {"agree": 3, "disagree": 0}, "on_each_pair's_order": {"agree": 3, "disagree": 0}, "mean_difference": -3.0, "mean_absolute_difference_as_percent_of_the_mean_size": 4.4, "mean_absolute_difference_in_changes_between_members_as_percent_of_their_mean_size": 1.2}}}, {"quantity": "the polarisation that reverses by the layered hexagonal structure, in μC/cm²", "methods_and_checks": ["DFT, from structures that the learned potential PET-MAD proposed. Each semilocal functional has its own relaxations, and any other method is a single point on those of r²SCAN+rVV10. A film is a bulk cell, strained from its own composition's stress-free wurtzite phase. The nearest checks against measurements follow, for r²SCAN+rVV10. The polarisation, against the remanent one of AlScN, AlBN, AlYN, AlGdN, GaScN and ZnMgO films: 7% off on 15 values (mark 10%); the changes are 37% off; 6 of 6 go the right way. This met our marks."], "members": [{"member": "n = 0 (Al48N48)", "r²SCAN+rVV10": 144.7, "r²SCAN": 144.4, "PBEsol": 143.8, "LDA": 146.3}, {"member": "n = 4 (Al44La4N48)", "r²SCAN+rVV10": 136.9, "r²SCAN": 136.4, "PBEsol": 136.1, "LDA": 138.4}, {"member": "n = 8 (Al40La8N48)", "r²SCAN+rVV10": 131.3, "r²SCAN": 130.7, "PBEsol": 130.6, "LDA": 132.9}, {"member": "n = 16 (Al32La16N48)", "note": "Its own record lists a doubt. In r²SCAN, the reversed state of the route by the layered hexagonal structure had 1 of its 24 columns turn back. In PBEsol, the reversed state of the route by the layered hexagonal structure had 1 of its 24 columns turn back.", "r²SCAN+rVV10": 122.0, "LDA": 123.5}], "agreement": {"margin": 0.3, "all methods": {"on_each_member's_sign": {"agree": 4, "disagree": 0}, "on_each_pair's_order": {"agree": 6, "disagree": 0}}, "LDA against r²SCAN+rVV10": {"on_each_member's_sign": {"agree": 4, "disagree": 0}, "on_each_pair's_order": {"agree": 6, "disagree": 0}, "mean_difference": 1.55, "mean_absolute_difference_as_percent_of_the_mean_size": 1.2, "mean_absolute_difference_in_changes_between_members_as_percent_of_their_mean_size": 0.5}, "r²SCAN against r²SCAN+rVV10": {"on_each_member's_sign": {"agree": 3, "disagree": 0}, "on_each_pair's_order": {"agree": 3, "disagree": 0}, "mean_difference": -0.467, "mean_absolute_difference_as_percent_of_the_mean_size": 0.3, "mean_absolute_difference_in_changes_between_members_as_percent_of_their_mean_size": 2.2}, "PBEsol against r²SCAN+rVV10": {"on_each_member's_sign": {"agree": 3, "disagree": 0}, "on_each_pair's_order": {"agree": 3, "disagree": 0}, "mean_difference": -0.8, "mean_absolute_difference_as_percent_of_the_mean_size": 0.6, "mean_absolute_difference_in_changes_between_members_as_percent_of_their_mean_size": 1.5}}}]}